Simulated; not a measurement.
{"formula": "EuAuSb", "space_group": "P6_3/mmc", "property": "Mössbauer parameters", "of": {"nucleus": "121Sb"}, "method": {"name": "r²SCAN+rVV10", "program": "dft", "known_error": "In our tests its isomer shifts missed 16 measured ones by 0.5 mm/s on average, and its quadrupole couplings missed 83 measured ones of various elements, three of them Sb's, by 10% in the median."}, "notes": ["The parameters are for atoms at rest. Velocities are for the γ ray of 37.13 keV. The coupling is eQVzz, for the ground level's tabulated quadrupole moment Q of −543 mb (Stone, IAEA, INDC(NDS)-0833, 2021).", "The hyperfine field rests on the calculated magnetic order, leaves out its orbital and dipolar parts, and isn't given as a value. At Sb in Pd₂MnSb it was 15% too large (Phys. Rev. C 13, OSTI 7362589).", "The isomer shift is against InSb, from the density at the nucleus by a straight line that is fitted to the measured shifts of 16 sites. In our tests that line put InSb itself at +0.47 mm/s, and not at zero. How well it ranks similar crystals hasn't been tested.", "Spin–orbit coupling is left out, which can move the gradients at and beside Eu, Au and Sb. In our tests it moved some heavy elements' by next to nothing, and Bi's in Bi₂Se₃ by over half.", "The gradients are those of the magnetic state, whose order, uneven filling of the orbitals or slight distortion can give a site a gradient or an asymmetry that the structure's symmetry forbids.", "The remaining notes are on the crystal's structure and ground state.", "r²SCAN can make the volume of a compound of divalent Eu 5% too small."], "caution": "The crystal's structure or ground state is in some doubt; see the notes after the results.", "structure": {"cell": {"a": 4.681, "c": 8.296}, "sites": [["Eu", "2a", 0, 0, 0], ["Au", "2c", "1/3", "2/3", 0.25], ["Sb", "2d", "1/3", "2/3", 0.75]], "relaxed_in": "r²SCAN+rVV10", "starting_structure": "a measured one from the Crystallography Open Database"}, "values": {"sites": {"Sb": {"isomer_shift_mm_per_s": 1.53, "quadrupole_coupling_mm_per_s": 10.2, "Vzz_1e21_V_per_m2": -23.3, "asymmetry": 0, "Vzz_axis": "along c", "contact_hyperfine_field_T": null}}}, "ground_state": {"method": "r²SCAN+rVV10", "program": "dft", "energy_above_hull_meV_per_atom": 0, "magnetic_order": "ferromagnetic"}, "notes_on_the_results": {"notes": ["At Sb the calculation gives a contact hyperfine field of −12.4 T, counted as positive along the crystal's net spin moment.", "By Löwdin's projections, Sb's valence shell holds 1.51 s and 3.86 p electrons, of which the p orbital along the axis of Vzz holds 1.43 electrons, and the two across it 1.21 each on average. These counts move charge from anions to cations, so they compare only between sites with like neighbours, and to about 0.03 electron. In our tests such counts followed large changes of a gradient, but not always those of about 10%. In a few test crystals an s electron was worth about −19 mm/s of shift, and a p electron +1.", "The remaining notes are on the crystal's structure and ground state.", "r²SCAN puts europium's filled 4f states too high, which often closes a gap, and then makes its magnetic order unreliable. In that functional the crystal's electrons nearly fill whole bands, so the real one may well be a semiconductor.", "Spin–orbit coupling takes the ground state's density of states at the Fermi level from 0.14 to 0.23 per eV per atom.", "r²SCAN+rVV10 can choose the wrong magnetic order in a metal."]}, "run_times": {"this_property": ["r²SCAN+rVV10 single point with electric field gradients, 2 runs (6 atoms, spin-polarised): 67 s (1,568 k-points) and 97 s (3,000 k-points) on 16 vCPUs (Intel Xeon).", "r²SCAN+rVV10 single point (6 atoms, 648 k-points, spin-polarised): 2.6 min on 4 vCPUs (Intel Xeon).", "Together these used 54 vCPU-minutes."]}}